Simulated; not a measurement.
{"formula": "Ba2SrWO6", "space_group": "I4/m", "property": "Bader charges", "method": {"name": "r²SCAN, with Bader's analysis of the density", "program": "our DFT code", "known_error": "In our tests on over 100 crystals, our DFT code's and VASP's mean charges of an element differed by 0.01 e in the median, and by about 0.3 e at most, in perchlorates, where our DFT code's match a calculation with all the electrons."}, "notes": ["A Bader charge is not an oxidation state: in a salt it's usually smaller, and in an alloy it also counts how the atoms share the space.", "Our own script averages the atoms' charges, and gives any maximum of the density on a bond between two like atoms of a non-metal or metalloid to those atoms.", "The values leave out spin–orbit coupling.", "The remaining notes are on the crystal's structure and ground state.", "In a wide-gap oxide of Ti, V, Nb, Ta, Mo or W, the gap in r²SCAN is typically 0 to 15% below the measured edge of absorption, by our tests."], "values": {"mean_charges_e": {"Ba": 1.6, "Sr": 1.59, "W": 3.14, "O": -1.32}, "mean_basin_volumes_Å3": {"Ba": 23.9, "Sr": 15.4, "W": 8.5, "O": 14.4}}, "structure": {"cell": {"a": 6.028, "c": 8.701}, "sites": [["Ba", "4d", 0, 0.5, 0.25], ["Sr", "2a", 0, 0, 0], ["W", "2b", 0, 0, 0.5], ["O", "4e", 0, 0, 0.2779], ["O", "8h", 0.227, 0.3337, 0]], "relaxed_in": "r²SCAN", "starting_structure": "a calculated one from the Open Quantum Materials Database"}, "ground_state": {"method": "r²SCAN", "program": "our DFT code", "energy_above_hull_meV_per_atom": 0, "magnetic_order": "none"}, "run_times": {"this_property": ["Our DFT code, r²SCAN single point with Bader charges (10 atoms, 6×6×6 k-mesh): 13 s on 4 vCPUs (AMD EPYC)."]}}